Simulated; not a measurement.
{"formula": "MgTa3Ru4", "space_group": "I4/mmm", "property": "phonon-limited electrical resistivity", "method": {"name": "Harmonic phonons and their coupling to the electrons by linear response in PBEsol, with spin–orbit coupling, and then the Boltzmann equation, whose result our own script scales to the converged plasma energy", "program": "dft", "known_error": "In our tests on 16 heavy metals it gave 0.6 to 1.3 times the measured resistivities, and typically 0.85 times."}, "notes": ["The mesh of phonons stands for a supercell 11 Å wide. The electrons' smearing of 0.4 eV, with which the phonons were calculated, can hide a weak charge-density wave. For the sums over the Fermi surface, the phonons and their coupling were interpolated onto a much denser mesh.", "The resistivity that is given without an axis is the inverse of the conductivity's mean over directions, the mean free path is a mean too, and the plasma energy a root mean square.", "In our tests on 19 superconductors, which were without spin–orbit coupling, λ in PBEsol missed the value inferred from experiment by a factor of 1.4 on average.", "It's in PBEsol since we don't run r²SCAN's linear response with spin–orbit coupling."], "caution": "Some of these results are doubtful; see the notes after them.", "values": {"resistivity_300K_microohm_cm": 46, "resistivity_by_axis_300K_microohm_cm": {"a": 39, "c": 71}, "resistivity_rise_300K_percent_per_K": 0.36, "resistivity_77K_microohm_cm": 6.9, "resistivity_of_8nm_wire_along_best_of_three_axes_300K_microohm_cm": 54, "current_weighted_mean_free_path_300K_nm": 5.4, "drude_lifetime_300K_fs": 9.5, "electronic_thermal_conductivity_by_wiedemann_franz_300K_W_per_m_K": 16, "plasma_energy_eV": 3.4, "plasma_energy_by_axis_eV": {"a": 3.8, "c": 2.4}, "root_mean_square_fermi_speed_1e6_m_per_s": 0.36, "states_of_both_spins_at_fermi_level_per_eV_per_atom": 0.5, "electron_phonon_coupling_lambda": 0.41, "transport_electron_phonon_coupling": 0.52, "phonon_energy_below_which_half_of_the_transport_coupling_lies_meV": 18, "phonon_energy_below_which_half_of_the_resistivity_at_77K_lies_meV": 16}, "structure": {"cell": {"a": 4.427, "c": 12.519}, "sites": [["Mg", "2a", 0, 0, 0], ["Ta", "2b", 0, 0, 0.5], ["Ta", "4e", 0, 0, 0.2474], ["Ru", "8g", 0, 0.5, 0.1254]], "relaxed_in": "r²SCAN", "starting_structure": "a guess, made by putting other elements into another crystal's structure, and relaxing or resizing it with learned potentials"}, "ground_state": {"method": "r²SCAN", "program": "dft", "energy_above_hull_meV_per_atom": 0, "magnetic_order": "none"}, "notes_on_the_results": {"notes": ["The values aren't for the structure given, but for the one to which it relaxes again in PBEsol without spin–orbit coupling, where its volume is 1.4% smaller.", "In μΩ cm, the resistivity is 1207 times the transport coupling, λ_tr, over the square of the plasma energy in eV, times 0.96 for how fully 300 K excites the phonons, and times 0.86 for the rest: the current favours the states that scatter least, and the bands change within kT of the Fermi level. The rise with temperature and the value at 77 K are by Ziman's formula, which at 77 K lay 10 to 80% above the full Boltzmann equation in our tests.", "The wire is a square one along a, the best of three directions at right angles, whose walls scatter every electron diffusely. Wires in other directions may differ: in our two tests on cubic metals, they gave up to 7% more in NiAl, and about twice as much in ReO₃.", "The mean free path isn't scaled to the converged plasma energy, and its convergence with the mesh for the Fermi surface wasn't checked. With an eighth of the points on the mesh for the Fermi surface, the resistivity comes out within 1%, and the wire's differs by 1%. The full mesh's density of states is within 3% of the converged one. The phonons' own mesh wasn't refined. The phonons were calculated directly at none of the wavevectors that would double the primitive cell, so an instability there could be missed.", "The remaining notes are on the crystal's structure and ground state.", "Learned potentials relaxed some other structures of this formula and put them higher, and DFT didn't calculate them, so one may still be lower."]}, "run_times": {"this_property": ["PBEsol single point, 2 runs (8 atoms): 4 s (75 k-points) and 20 s (800 k-points) on 4 vCPUs (Intel Xeon).", "PBEsol relaxation (8 atoms, 288 k-points, 5 steps): 23 s on 4 vCPUs (Intel Xeon).", "PBEsol+SOC DFPT electron–phonon coupling with its ground state, Boltzmann resistivity and Eliashberg equations (8 atoms, 243 k-points, 9-point q-mesh, 4,608-point fine k- and q-mesh): 91 min on 60 vCPUs (Intel Xeon).", "Together these used 91 vCPU-hours."]}}